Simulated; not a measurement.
{"formula": "SrAu2In", "space_group": "R-3m", "property": "orbital make-up of the electronic states", "method": {"name": "r²SCAN, with Löwdin's projections of the states", "program": "our DFT code", "known_error": "In our tests on 61 crystals, our DFT code and VASP agreed within 0.05 eV on a centre and 1 point on a share nine times in ten, but another choice of orbitals often changes a share by 10 to 60% of itself, and typically moves a centre by 0.1 eV, or by 0.3 for an early metal's d and 0.7 for a metal's p."}, "notes": ["Our DFT code projects the states on free atoms' orbitals, made orthogonal by Löwdin's method, and our own script averages over energy, so counts and shares are approximate.", "A shell's centre is the mean energy of the middle 80% of its filled states, over all its element's atoms, and its marks are the means around their 10% and 90% points. Its count includes its share of the bonds, so a formally empty shell has one too.", "Energies are from the Fermi level, and states are counted down to −12 eV, or −17 for In 5s and In 5p. A shell may have gaps between its marks, so its centre is a mean and needn't be a level. Weight in a distant band can pull a mark far out, and the centre too.", "Densities of states are of both spins, and are converged to about 5%, except beside narrow peaks and in dips. Those at the Fermi level are averaged over about 0.1 eV, so beside a steep edge they take in its tail.", "The rest of the states lies in shells that aren't named, such as most elements' outer s, or in no orbital, as between the atoms. Most metals' empty p shells aren't projected on, so their neighbours' counts and shares take in part of that weight.", "The empty d shell of Sr is projected on for the shares, and not for the counts.", "The d shell of Sr is wide enough to take in part of the neighbours' states, so its weight at the Fermi level can be too high.", "These states are calculated without spin–orbit coupling, which would split Au 5d and In 5p."], "values": {"filled_shells": {"Au 5d": {"electrons_per_atom": 9.7, "centre_eV": -4.69, "lower_mark_eV": -5.7, "upper_mark_eV": -3.7}, "In 5s": {"electrons_per_atom": 1.5, "centre_eV": -5.8, "lower_mark_eV": -8.2, "upper_mark_eV": -1.3}, "In 5p": {"electrons_per_atom": 2.7, "centre_eV": -2.88, "lower_mark_eV": -6.2, "upper_mark_eV": -0.3}}, "states_at_the_fermi_level_per_eV_per_atom": 0.42, "mean_states_per_eV_per_atom_in_ranges_from_the_fermi_level": {"−1.5 to 0 eV": 0.34, "−0.3 to 0 eV": 0.43, "0 to 0.3 eV": 0.44, "0 to 1.5 eV": 0.45}, "shares_at_the_fermi_level_percent": {"In 5p": 46, "Sr 4d": 20, "Au 5d": 9, "In 5s": 4, "the rest": 21}, "states_at_the_fermi_level_per_eV_per_atom_of_its_element": {"Sr 4d": 0.34, "Au 5d": 0.073, "In 5s": 0.068, "In 5p": 0.78}}, "structure": {"cell": {"a": 4.756, "c": 15.533}, "sites": [["Sr", "3a", 0, 0, 0], ["Au", "6c", 0, 0, 0.2099], ["In", "3b", 0, 0, 0.5]], "relaxed_in": "r²SCAN", "starting_structure": "a calculated one from the Alexandria database"}, "ground_state": {"method": "r²SCAN", "program": "our DFT code", "energy_above_hull_meV_per_atom": 65, "magnetic_order": "none"}, "notes_on_the_results": {"notes": ["Within 1.5 eV of the Fermi level the density of states, per eV and atom and averaged over about 0.1 eV, is highest (0.53) at +1.30 eV. Within 1.5 eV of the Fermi level it is lowest (0.26) at −1.15 eV."]}, "run_times": {"this_property": ["Our DFT code, r²SCAN single point with density of states, 2 runs (4 atoms, 9×9×9 k-mesh, 17×17×17 k-mesh for the density of states): 75 to 76 s each on 4 vCPUs (Intel Xeon).", "Of these, the runs added for the analysis of the shells (methods run: r²SCAN) used 5.0 vCPU-minutes.", "Of these, the runs added for the analysis of the Fermi level (methods run: r²SCAN) used 5.1 vCPU-minutes.", "A calculation may also rest on runs that weren't added for it."]}}